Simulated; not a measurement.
{"formula": "TiNbSe4", "space_group": "P2/m", "property": "Bader charges", "method": {"name": "r²SCAN+rVV10, with Bader's analysis of the density", "program": "our DFT code", "known_error": "In our tests on over 100 crystals, our DFT code's and VASP's mean charges of an element differed by 0.01 e in the median, and by about 0.3 e at most, in perchlorates, where our DFT code's match a calculation with all the electrons."}, "notes": ["A Bader charge is not an oxidation state: in a salt it's usually smaller, and in an alloy it also counts how the atoms share the space.", "Our own script averages the atoms' charges, and gives any maximum of the density on a bond between two like atoms of a non-metal or metalloid to those atoms.", "Electrons between the atoms, as in an electride, count as an atom's unless the density has a maximum there."], "structure": {"cell": {"a": 6.098, "b": 3.511, "c": 6.181, "beta": 89.85}, "sites": [["Ti", "1a", 0, 0, 0], ["Nb", "1e", 0.5, 0.5, 0], ["Se", "2m", 0.3291, 0, 0.7405], ["Se", "2n", 0.1622, 0.5, 0.2535]], "relaxed_in": "r²SCAN+rVV10", "starting_structure": "a calculated one from the Alexandria database"}, "values": {"mean_charges_e": {"Ti": 1.66, "Nb": 1.66, "Se": -0.83}, "mean_basin_volumes_Å3": {"Ti": 9.6, "Nb": 13.3, "Se": 27.4}}, "ground_state": {"method": "r²SCAN+rVV10", "program": "our DFT code", "energy_above_hull_meV_per_atom": 28, "magnetic_order": "none"}, "run_times": {"this_property": ["Our DFT code, r²SCAN+rVV10 single point with Bader charges (6 atoms, 640 k-points): 12 s on 16 vCPUs (AMD EPYC)."]}}